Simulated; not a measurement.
{"formula": "Zr3Pd4Zn2", "space_group": "C2/m", "property": "electric field gradients and quadrupole couplings", "method": {"name": "r²SCAN", "program": "our DFT code", "known_error": "In our tests on 74 crystals, 83 quadrupole couplings of various elements lay typically 10% from the measured ones, and within 25% four times in five, though small ones can be far off."}, "notes": ["The gradients are for atoms at rest. Vzz is the tensor's principal value of largest size. A coupling is the size of eQVzz/h, for the isotope's tabulated quadrupole moment Q (Stone, IAEA, INDC(NDS)-0833, 2021). A site's number counts its element's sites in the structure's order."], "caution": "Some of these results are doubtful; see the notes after them.", "values": {"sites": {"Zr1": {"Vzz_1e21_V_per_m2": -3.34, "asymmetry": 0.3, "isotope": "91Zr", "quadrupole_coupling_size_MHz": 14.2, "highest_NQR_line_MHz": 4.19}, "Zr2": {"Vzz_1e21_V_per_m2": 3.81, "asymmetry": 0.71, "isotope": "91Zr", "quadrupole_coupling_size_MHz": 16.2, "highest_NQR_line_MHz": 4.5}, "Pd1": {"Vzz_1e21_V_per_m2": 3.49, "asymmetry": 0.61, "isotope": "105Pd", "quadrupole_coupling_size_MHz": 55.7, "highest_NQR_line_MHz": 15.7}, "Pd2": {"Vzz_1e21_V_per_m2": -2.93, "asymmetry": 0.45, "isotope": "105Pd", "quadrupole_coupling_size_MHz": 46.7, "highest_NQR_line_MHz": 13.5}, "Zn": {"Vzz_1e21_V_per_m2": -1.8, "asymmetry": 0.18, "Vzz_axis": "towards a neighbouring Pd", "isotope": "67Zn", "quadrupole_coupling_size_MHz": 5.3, "highest_NQR_line_MHz": 1.58}}}, "structure": {"cell": {"a": 8.243, "b": 4.673, "c": 8.276, "beta": 101.34}, "sites": [["Zr", "2a", 0, 0, 0], ["Zr", "4i", 0.3728, 0, 0.2666], ["Pd", "4i", 0.0469, 0, 0.3375], ["Pd", "4i", 0.3119, 0, 0.9242], ["Zn", "4i", 0.2717, 0, 0.5983]], "relaxed_in": "r²SCAN", "starting_structure": "a calculated one from the Alexandria database"}, "ground_state": {"method": "r²SCAN", "program": "our DFT code", "energy_above_hull_meV_per_atom": 69, "magnetic_order": "none"}, "notes_on_the_results": {"notes": ["The gradient at Pd1 and Pd2 is what is left of large parts that cancel. In our repeats of gradients over 0.3 × 10²¹ V/m² that passed our other checks, our DFT code's and VASP's sizes differed by over a quarter at 3 of 36 sites of Pd and 12 of 55 of Pt.", "At Zr1, Zr2, Pd1 and Pd2, a coarser mesh of k-points may change the gradient by up to a quarter, or by 0.04 × 10²¹ V/m² where it is small."]}, "run_times": {"this_property": ["Our DFT code, r²SCAN single point with electric field gradients, 2 runs (9 atoms): 28 s (1,200 k-points) and 46 s (2,592 k-points) on 16 vCPUs (Intel Xeon)."]}}